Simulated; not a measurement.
{"formula": "MgCu", "space_group": "Pm-3m", "property": "orbital make-up of the electronic states", "method": {"name": "r²SCAN, with Löwdin's projections of the states", "program": "our DFT code", "known_error": "In our tests on 61 crystals, our DFT code and VASP agreed within 0.05 eV on a centre and 1 point on a share nine times in ten, but another choice of orbitals often changes a share by 10 to 60% of itself, and typically moves a centre by 0.1 eV, or by 0.3 for an early metal's d and 0.7 for a metal's p."}, "notes": ["Our DFT code projects the states on free atoms' orbitals, made orthogonal by Löwdin's method, and our own script averages over energy, so counts and shares are approximate.", "A shell's centre is the mean energy of the middle 80% of its filled states, over all its element's atoms, and its marks are the means around their 10% and 90% points. Its count includes its share of the bonds, so a formally empty shell has one too.", "Energies are from the Fermi level, and states are counted down to −12 eV. A shell may have gaps between its marks, so its centre is a mean and needn't be a level. Weight in a distant band can pull a mark far out, and the centre too.", "Densities of states are of both spins, and are converged to about 5%, except beside narrow peaks and in dips. Those at the Fermi level are averaged over about 0.1 eV, so beside a steep edge they take in its tail."], "caution": "Some of these results are doubtful; see the notes after them.", "structure": {"cell": {"a": 3.119}, "sites": [["Mg", "1a", 0, 0, 0], ["Cu", "1b", 0.5, 0.5, 0.5]], "relaxed_in": "r²SCAN", "starting_structure": "a calculated one from the Materials Project"}, "values": {"filled_shells": {"Cu 3d": {"electrons_per_atom": 9.9, "centre_eV": -3.18, "lower_mark_eV": -3.8, "upper_mark_eV": -2.6}}, "states_at_the_fermi_level_per_eV_per_atom": 0.28, "mean_states_per_eV_per_atom_in_ranges_from_the_fermi_level": {"−1.5 to 0 eV": 0.33, "−0.3 to 0 eV": 0.3, "0 to 0.3 eV": 0.27, "0 to 1.5 eV": 0.26}, "shares_at_the_fermi_level_percent": {"Cu 3d": 10, "the rest": 90}, "states_at_the_fermi_level_per_eV_per_atom_of_its_element": {"Cu 3d": 0.054}}, "ground_state": {"method": "r²SCAN", "program": "our DFT code", "energy_above_hull_meV_per_atom": 50, "magnetic_order": "none"}, "notes_on_the_results": {"notes": ["Within 1.5 eV of the Fermi level the density of states, per eV and atom and averaged over about 0.1 eV, is highest (0.37) at −1.05 eV. Within 1.5 eV of the Fermi level it is lowest (0.24) at +1.40 eV.", "The rest of the states lies in shells that aren't named, such as most elements' outer s, or in no orbital, as between the atoms. At the Fermi level it is so large that the named shells are a poor description. Most metals' empty p shells aren't projected on, so their neighbours' counts and shares take in part of that weight.", "The remaining notes are on the crystal's structure and ground state.", "Learned potentials relaxed some other structures of this formula and put them higher, and DFT didn't calculate them, so one may still be lower."]}, "run_times": {"this_property": ["Our DFT code, r²SCAN single point with density of states (2 atoms, 11×11×11 k-mesh, 21×21×21 k-mesh for the density of states): 6 s on 4 vCPUs (Intel Xeon)."]}}